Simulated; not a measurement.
{"property": "core-level binding energies and their shifts (XPS)", "surface": "AlN(10-10), with one NH₂ on each top Al and one H on each top N", "species": "What this step leaves on the surface.", "step": "Co-reactant's ligand exchange, on AlN(10-10), with one NH₂ on each top Al and one H on each top N: first AlMe₂Cl monomer binds at N–H and loses Me as CH₄; and in this step NH₃ replaces the grafted group's Me with NH₂, releasing CH₄", "equation": "N–AlMeCl* + NH₃ → N–AlCl(NH₂)* + CH₄", "notation": "A star marks what is bound to the surface. The atoms before a grafted atom count the surface's hydrogens that its ligands have taken, and it may be bonded to more. Me is methyl.", "molecules": ["AlMe₂Cl, chlorodimethylaluminium (DMAC)", "NH₃, ammonia", "CH₄, methane"], "structure_from": "r²SCAN+rVV10 in our DFT code relaxed it, after a search with a learned potential. In that functional the step's energy is -1.14 eV, where a negative one is downhill. That doesn't show that the step occurs, and the product may have lower forms.", "series": ["Core levels after a step on several surfaces: first AlMe₂Cl monomer binds at X–H and loses Me as CH₄; and in this step NH₃ replaces the grafted group's Me with NH₂, releasing CH₄, changing the surface", "Core levels after a step on AlN(10-10), with one NH₂ on each top Al and one H on each top N: first a precursor of Al binds at N–H and loses Me as CH₄; and in this step NH₃ replaces the grafted group's Me with NH₂, releasing CH₄, changing the rest of the precursor", "Core levels after a step on AlN(10-10), with one NH₂ on each top Al and one H on each top N: first AlMe₂Cl monomer binds at N–H and loses Me as CH₄; and in this step HY replaces the grafted group's Me with Y, releasing CH₄, changing the molecule HY"], "slab": "The slab was cut from the bulk crystal, with 4 bilayers and the same ending on its back. That and the lowest 2 bilayers are held. The best arrangements from annealing with the learned potential PET-MAD-S were at most 0.01 eV lower in DFT. Here its cell has 49 Al, 61 N, 37 H and Cl in all, on 0.93 nm², which makes 1.08 of the added species per nm².", "definition": "A binding energy is the energy that takes one electron out of that atom's core shell, with the other electrons relaxed and the nuclei held, as in the main line of an X-ray photoelectron spectrum (XPS). It counts from the clean face's vacuum level, with the substrate's own lines held where they are on the clean face, as spectra are aligned in practice. A measured spectrum counts from the sample's Fermi level, and so lies several eV lower, so it's the distances between the lines here, the substrate's included, that compare with one. A shift is this line less the other, so that a positive one is a higher binding energy. Its initial-state part is the change in the depth of the shell's Kohn–Sham level without a hole, and its final-state part is the rest, which is negative where the hole is better screened. Satellites, multiplets and vibrations are left out.", "method": "Plane-wave PAW DFT in VASP 6.6.1, in r²SCAN, HSE06 and PBEsol, all on that one structure, with a cutoff of 450 eV, real-space projectors, Gaussian smearing of 0.05 eV, the Γ point, and the Coulomb kernel cut off across the vacuum. The PAW files are Al_GW, N_GW, H and Cl_GW. Each energy is the difference of two self-consistent total energies, with and without the hole (ΔSCF). The hole is spherical and has no spin, and the rest of the core is frozen. The runs have no spin. The electron leaves the slab. Our own classical correction turns the thin slab, with a hole in every cell, into a thick solid with one hole. It treats the hole as a charge in a layered dielectric (after Komsa and Pasquarello, Phys. Rev. Lett. 110, 095505, 2013), whose permittivity is the slab's own answer to a field in r²SCAN. With a hole the bands' fillings are held, with few or no empty bands, so VASP's warnings of too few bands and of their order are expected. The energy is minimised until a step gains under 3 meV, or for at most 16 steps (twice, if those still gain over 30), in PBEsol from the ground state's orbitals, and then in each other functional from the last one's. That aims at the state which grows out of the ground state, though where the hole pulls an empty level down, electrons can drift into it. Charges are Bader's, from critic2, and count the hole's own. They're only a rough guide to a shift, since a hole makes its atom's basin swell, and the border between two atoms of one element moves easily. So a species' gain of Bader electrons overstates what the hole draws from the slab, most of all where its atom is bonded to the surface. A bond here is a distance within about 0.4 Å of the sum of two covalent radii. For H that is 0.3 Å, so a line's fragment may be named without an H that bridges to the surface.", "scale": "The calculation gives only differences, so each functional is made to match one measured line of each element, which no shift depends on: Al 2p3/2 at 72.7 eV from the Fermi level in aluminium (as given by Preobrajenski et al., 2021), with HSE06 made to match r²SCAN on AlCl3 gas instead; Cl 2p3/2 at 207.39 eV in HCl gas (as given by Beach, 1985); N 1s at 405.52 eV in NH3 gas (as given by Jana and Herbert, 2023). ", "known_errors": "Our lab check was on OH, water and small molecules on oxides, half of them on TiO₂. r²SCAN missed 14 measured shifts between two lines of one element in one sample by 0.30 eV on average, or 11% of their mean size (HSE06 by 0.31 eV and PBEsol by 0.29 eV), and by 1.1 at most, and had the right sign in 14 of the 14 of 0.2 eV or more. It missed 4 distances between lines of unlike elements by 0.34 eV on average, or 0.16% (HSE06 by 0.26 eV and PBEsol by 0.53 eV), and by 0.5 at most. That met our own marks. It had no case like this one, with such a species on this sort of substrate, so these values' errors may be larger. The scale of Al is set in a metallic crystal, and carries over to other materials less well. On such scales r²SCAN's binding energies of gases were off from measurements by -0.1 to +0.1 eV for Sn, -1.2 to -0.3 eV for Ti, -1.1 to -0.3 eV for Cr, +0.3 to +0.4 eV for Fe and +0.2 to +0.9 eV for Co (at most 0.3%), and no other element was tested. A distance between such a line and another element's has that error too, and shifts between like compounds should be surer. On the molecules by which we chose the PAW files, r²SCAN's shifts differed on average from those of all-electron PySCF, whose whole core relaxes, by 0.15 eV for Al (6%; 6 molecules; 0.09 eV in the final-state part alone), 0.09 eV for Cl (3%; 7 molecules; 0.03 eV in the final-state part alone) and 0.04 eV for N (1%; 8 molecules; 0.02 eV in the final-state part alone). In tests on a few insulators and semiconductors, a line moved by 0.03 eV on average and 0.16 at most with the holes twice as far apart, at the same coverage (21 holes, in PBEsol); by 0.03 eV on average and 0.10 at most with a thicker slab (9 holes, in PBEsol); by 0.01 eV on average and 0.08 at most with a finer k-mesh (15 holes, in PBEsol); by 0.03 eV on average and 0.13 at most with a cutoff of 600 eV and exact projectors (9 holes, in r²SCAN). Between our thin slabs of one compound, the distance of the substrate's own lines from each other varies by up to about 0.4 eV (0.7 in SrTiO₃). No shift of a surface species from a free molecule was checked against measurements, and such a one also has the error of the face's vacuum level. The lines are for this coverage, and include the field of the species in the other cells. In three PBEsol tests outside metals, a quarter of the coverage moved a line by 0.14 to 0.37 eV, or 14 to 27% of the species' change to the vacuum level. A line also depends on its structure: bonds 0.02 Å shorter moved one molecule's Hf 4f by 0.22 eV.", "substrate": {"about": "Its own lines are of a hole on one atom near the clean slab's middle, which is only 6 Å under its outermost atoms, moved by their initial-state shifts to the mean of that element's atoms there.", "binding_energy_eV": {"Al 2p3/2": {"r²SCAN": 77.44, "HSE06": 77.36, "PBEsol": 77.21}, "N 1s": {"r²SCAN": 400.87, "HSE06": 400.94, "PBEsol": 400.94}}, "electronic_permittivity_in_the_slab's_middle_in_r²SCAN": 4.1, "change_of_the_vacuum_level_from_the_clean_face's_in_r²SCAN_eV": 0.39}, "lines": [{"line": "Al 2p3/2", "atom": "Al1", "which_is": "Al in AlClH2N, bonded to N and Cl, and to 2 N of the surface", "atoms_like_it_with_itself": 1, "bond_lengths_ang": {"N": [1.81], "Cl": [2.19], "surface N": [1.89, 1.92]}, "height_over_the_clean_face's_outermost_heavy_atom_ang": 0.1, "binding_energy_eV": {"r²SCAN": 78.14, "HSE06": 78.08, "PBEsol": 77.9}, "shifts": [{"from": "the substrate's own line", "eV": {"r²SCAN": 0.7, "HSE06": 0.71, "PBEsol": 0.69}, "initial-state_part_in_r²SCAN_eV": 0.27, "final-state_part_in_r²SCAN_eV": 0.43}, {"from": "free AlMe2Cl's Al bonded to 2 C and Cl", "eV": {"r²SCAN": -2.32, "HSE06": -2.36, "PBEsol": -2.47}, "initial-state_part_in_r²SCAN_eV": -0.91, "final-state_part_in_r²SCAN_eV": -1.41}], "in_r²SCAN": {"bader_charge_without_and_with_the_hole_e": [2.41, 2.69], "species'_gain_of_bader_electrons_with_the_hole": 0.41, "correction_for_the_hole's_images_already_included_eV": 3.88}}, {"line": "Cl 2p3/2", "atom": "Cl2", "which_is": "Cl in AlClH2N, bonded to Al", "atoms_like_it_with_itself": 1, "bond_lengths_ang": {"Al": [2.19]}, "hydrogen_bonds": ["accepted from N, 2.44 Å from the H", "accepted from N, 2.52 Å from the H"], "height_over_the_clean_face's_outermost_heavy_atom_ang": 1.3, "binding_energy_eV": {"r²SCAN": 203.37, "HSE06": 203.34, "PBEsol": 203.34}, "shifts": [{"from": "free AlMe2Cl's Cl bonded to Al", "eV": {"r²SCAN": -1.99, "HSE06": -1.99, "PBEsol": -2.03}, "initial-state_part_in_r²SCAN_eV": -0.69, "final-state_part_in_r²SCAN_eV": -1.3}], "in_r²SCAN": {"bader_charge_without_and_with_the_hole_e": [-0.83, -0.02], "species'_gain_of_bader_electrons_with_the_hole": 0.17, "correction_for_the_hole's_images_already_included_eV": 4.06}}, {"line": "N 1s", "atom": "N3", "which_is": "N in AlClH2N, bonded to 2 H and Al", "atoms_like_it_with_itself": 1, "bond_lengths_ang": {"H": [1.01, 1.02], "Al": [1.81]}, "hydrogen_bonds": ["accepted from N, 2.31 Å from the H", "accepted from N, 2.14 Å from the H", "donated to N, 2.19 Å from the H"], "height_over_the_clean_face's_outermost_heavy_atom_ang": 0.9, "binding_energy_eV": {"r²SCAN": 401.85, "HSE06": 401.87, "PBEsol": 401.87}, "shifts": [{"from": "the substrate's own line", "eV": {"r²SCAN": 0.98, "HSE06": 0.93, "PBEsol": 0.92}, "initial-state_part_in_r²SCAN_eV": -0.12, "final-state_part_in_r²SCAN_eV": 1.1}, {"from": "free NH3's N bonded to 3 H", "eV": {"r²SCAN": -3.67, "HSE06": -3.65, "PBEsol": -3.65}, "initial-state_part_in_r²SCAN_eV": -1.16, "final-state_part_in_r²SCAN_eV": -2.51}], "in_r²SCAN": {"bader_charge_without_and_with_the_hole_e": [-1.63, -1.41], "species'_gain_of_bader_electrons_with_the_hole": 0.2, "correction_for_the_hole's_images_already_included_eV": 4.02}}, {"line": "N 1s", "atom": "N4", "which_is": "surface N bonded to 2 H and Al, and to Al of the species", "atoms_like_it_with_itself": 1, "bond_lengths_ang": {"H": [1.02, 1.03], "Al": [1.89], "species Al": [1.92]}, "hydrogen_bonds": ["donated to N, 2.18 Å from the H", "donated to N, 2.17 Å from the H"], "height_over_the_clean_face's_outermost_heavy_atom_ang": 0.0, "binding_energy_eV": {"r²SCAN": 402.84, "HSE06": 402.88, "PBEsol": 402.76}, "shifts": [{"from": "the substrate's own line", "eV": {"r²SCAN": 1.98, "HSE06": 1.94, "PBEsol": 1.82}, "initial-state_part_in_r²SCAN_eV": 0.91, "final-state_part_in_r²SCAN_eV": 1.07}], "in_r²SCAN": {"bader_charge_without_and_with_the_hole_e": [-1.76, -1.53], "correction_for_the_hole's_images_already_included_eV": 3.85}}, {"line": "N 1s", "atom": "N5", "which_is": "surface N bonded to 3 Al, and to Al of the species", "atoms_like_it_with_itself": 1, "bond_lengths_ang": {"Al": [1.89, 1.89, 1.91], "species Al": [1.89]}, "height_over_the_clean_face's_outermost_heavy_atom_ang": -1.7, "binding_energy_eV": {"r²SCAN": 401.1, "HSE06": 401.17, "PBEsol": 401.17}, "shifts": [{"from": "the substrate's own line", "eV": {"r²SCAN": 0.23, "HSE06": 0.23, "PBEsol": 0.23}, "initial-state_part_in_r²SCAN_eV": 0.11, "final-state_part_in_r²SCAN_eV": 0.12}], "in_r²SCAN": {"bader_charge_without_and_with_the_hole_e": [-2.4, -1.77], "correction_for_the_hole's_images_already_included_eV": 3.67}}], "agreement_of_the_functionals": {"shifts_whose_sign_they_agree_on": 7, "shifts_whose_sign_they_disagree_on": 0, "their_mean_span": "0.06 eV, or 4% of the shifts' mean size"}, "clean_face's_top_atoms'_binding_energies_in_r²SCAN_eV": ["N bonded to 2 H and Al, 0.0 Å deep: 401.86", "Al bonded to 4 N, 1.7 Å deep: 77.46", "N bonded to H and 3 Al, 1.8 Å deep: 401.85", "N bonded to 4 Al, 2.7 Å deep: 400.91", "Al bonded to 4 N, 2.7 Å deep: 77.59"], "structure": {"about": "In Å, with z along the outward normal. The atoms with lines are numbered, and the rest of the species and the slab's nearest atoms follow.", "cell_ang": [[10.556, 0.0, 0.0], [-4.685, 8.773, 0.0], [0.0, 0.0, 26.0]], "atoms": ["Al1 0.00 0.00 0.00", "Cl2 -1.33 -1.23 1.23", "N3 1.57 0.36 0.83", "N4 -0.99 1.64 -0.10", "N5 0.20 -0.52 -1.81", "H 2.42 -0.18 0.67", "H 1.53 0.56 1.82", "H -0.45 2.38 0.36", "H -1.91 1.54 0.33", "Al -1.42 -0.72 -2.75", "Al 1.27 0.71 -2.76", "Al -1.25 2.19 -1.89", "Al 1.09 -2.21 -1.83", "H 1.70 2.45 0.40", "H 2.78 1.17 -0.96", "N 4.09 -1.34 -0.14", "H 3.59 -2.09 0.30", "H 1.57 -2.29 0.64", "H -3.39 -0.14 0.52", "H -1.25 -3.68 0.61", "H 4.83 -0.99 0.46", "H -2.66 -1.75 -0.95", "N 2.95 0.91 -1.94", "Al 3.85 -0.77 -1.84", "N 1.46 3.33 -0.05", "N 1.39 -2.89 -0.15", "N -3.84 0.59 -0.03", "N -2.34 0.93 -2.76", "N -0.01 -3.43 -2.77", "N 0.40 2.39 -2.76", "N 2.72 -1.97 -2.77"]}, "run_times": ["the ground state of a slab in VASP, in PBEsol and then r²SCAN and then HSE06, with its answer to a field (148 atoms): 832 s on 16 vCPUs (AMD EPYC).", "a core hole of a slab in VASP, in PBEsol and then r²SCAN and then HSE06, 5 runs (148 atoms): 355 to 851 s each on 16 vCPUs (AMD EPYC, Intel Xeon)."]}